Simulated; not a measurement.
{"formula": "Zr2AuGa", "space_group": "P4/mmm", "property": "Mössbauer parameters", "of": {"nucleus": "197Au"}, "method": {"name": "r²SCAN", "program": "dft", "known_error": "Those of linear gold(I) were 11 to 38% too small, and those of square-planar gold(III) up to 1.9 mm/s off, most of all where the measured one is near zero. These runs use the DFT code's usual PAW data, as the ground state did."}, "notes": ["The hyperfine field rests on the calculated magnetic order, leaves out its orbital and dipolar parts, which can be as large, and isn't given as a value. It has hardly been tested at this nucleus, and may be several times off.", "Spin–orbit coupling is left out, which can move the gradients at and beside Au. In our tests it moved some heavy elements' by next to nothing, and Bi's in Bi₂Se₃ by over half.", "The gradients are those of the magnetic state, whose order, uneven filling of the orbitals or slight distortion can give a site a gradient or an asymmetry that the structure's symmetry forbids.", "The line was fitted to shifts from −1.47 to +2.45 mm/s, so one outside that range may be further off."], "caution": "The crystal's structure or ground state is in some doubt; see the notes after the results.", "structure": {"cell": {"a": 4.322, "c": 4.092}, "sites": [["Zr", "2e", 0, 0.5, 0.5], ["Au", "1a", 0, 0, 0], ["Ga", "1c", 0.5, 0.5, 0]], "relaxed_in": "r²SCAN", "starting_structure": "a calculated one from the Alexandria database"}, "values": {"sites": {"Au": {"isomer_shift_mm_per_s": null, "quadrupole_splitting_mm_per_s": -1.8, "Vzz_1e21_V_per_m2": -17.0, "asymmetry": 0, "Vzz_axis": "along c", "contact_hyperfine_field_T": null}}}, "ground_state": {"method": "r²SCAN", "program": "dft", "energy_above_hull_meV_per_atom": 122, "magnetic_order": "ferromagnetic", "kind_of_order_is_decided_in_this_method": false}, "notes_on_the_results": {"notes": ["The parameters are for atoms at rest. Velocities are for the γ ray of 77.3 keV. The splitting has the sign of eQVzz, for the ground level's tabulated quadrupole moment Q of +547 mb (Stone, IAEA, INDC(NDS)-0833, 2021).", "At Au the isomer shift comes out as +4.56 mm/s.", "At Au the calculation gives a contact hyperfine field of −11.1 T, counted as positive along the crystal's net spin moment.", "By Löwdin's projections in the DFT code, Au's d orbitals hold 9.49 electrons, and dxy + dx²−y² − (dxz + dyz)/2 − dz² is +0.04, with z along the axis of Vzz. These counts move charge from anions to cations, so they compare only between sites with like neighbours, and to about 0.03 electron. A positive imbalance makes Vzz more positive, but uneven p orbitals, which aren't counted, often outweigh it.", "The isomer shift is against a source in Pt, from the density at the nucleus by a straight line that is fitted to the measured shifts of 12 sites. It misses those by nearly a fifth of their range, so the shift isn't given as a value.", "The remaining notes are on the crystal's structure and ground state.", "The magnetic order is undecided, since the lowest states are too close to rank with confidence. DFT often gives a metal weak moments that the real one lacks, so this one's may not be real.", "We don't give the band gap with spin–orbit coupling, which is in doubt."]}, "run_times": {"this_property": ["r²SCAN single point with electric field gradients (4 atoms, 12,996 k-points, spin-polarised): 73 s on 16 vCPUs (Intel Xeon).", "r²SCAN single point with electric field gradients on a coarser k-mesh as a check (4 atoms, 5,096 k-points, spin-polarised): 83 s on 4 vCPUs (Intel Xeon).", "r²SCAN single point (4 atoms, 2,704 k-points, spin-polarised): 2.6 min on 4 vCPUs (Intel Xeon).", "Together these used 36 vCPU-minutes."]}}